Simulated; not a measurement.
{"formula": "ZrFe4Zn", "space_group": "F-43m", "property": "optical response and colour of a metal", "method": {"name": "r²SCAN", "program": "dft", "known_error": "In our tests on 21 metals, its reflectance near 633 nm missed the measured one by 4 percentage points in the median, but by 19 to 28 in copper, TiN and AuAl₂, and in an earlier test by 38 in VN."}, "notes": ["The spectrum is that of independent particles, without local fields or spin–orbit coupling. The free electrons' damping isn't calculated, but taken as 0.1 eV. The transitions between bands are smeared by 0.1 eV, and their lifetimes, which would smooth peaks and dips, are left out.", "A reflectance is a flat surface's at normal incidence, and the colour is that of its mirror reflection in daylight. They and ε are means over polarisations. The film is free-standing and has that mean ε, and the sunlight is AM1.5G. The sphere is far smaller than the wavelength, and a value for a range is a mean over photon energy. The dip is the lowest clear local minimum from 390 to 750 nm, and its place is only rough.", "These are the figures of the magnetic order that is given, and can change much with that order. The plasma energy and colour can be far off if the moments are false.", "The lowest plasmon is taken as the first energy at which ε₁ rises through zero with an ε₂ under 2, or under 5 if that zero is sharp. The strongest peak of energy loss can lie far higher. Over 8 eV ε₁ often grazes zero, so the plasmon can be many eV wide, and another zero could have counted. Its energy hasn't been tested against measurement.", "The remaining notes are on the crystal's structure and ground state.", "r²SCAN puts the magnetic metals Cr, Fe and Co too low in energy beside many of their compounds, so one that has been made can seem unstable, most of all where that element is among its competing phases.", "r²SCAN can give a metal moments that are too large, or that the real one lacks, and can choose the wrong order."], "values": {"unscreened_plasma_energy_of_free_electrons_eV": 3.49, "lowest_plasmon_eV": 15.57, "interband_onset_eV": null, "reflectance_percent": {"450 nm": 46, "550 nm": 58, "633 nm": 55, "650 nm": 55}, "permittivity_at_633_nm": {"ε1": -0.32, "ε2": 21}, "dip_in_reflectance": {"wavelength_nm": 450, "reflectance_percent": 46}, "interband_ε2": {"0.5 eV": 72, "0.75 eV": 69, "1 eV": 51, "1.25 eV": 37, "1.5 eV": 30, "2 eV": 21, "3 eV": 16, "5 eV": 9.5}, "plasmonic_quality_−ε1/ε2_at_633_nm": 0.02, "colour_CIELAB": {"L*": 80, "a*": -5, "b*": 8, "C*": 9}, "sunlight_absorbed_by_an_opaque_piece_percent": 39, "daylight_through_a_10_nm_film_percent": 21, "absorption_of_a_small_sphere_in_water_um2_per_um3": {"400 to 700 nm": 15, "700 to 1350 nm": 4.4}, "mean_interband_ε2_from_800_to_2500_nm": 53}, "structure": {"cell": {"a": 6.912}, "sites": [["Zr", "4a", 0, 0, 0], ["Fe", "16e", 0.6254, 0.6254, 0.6254], ["Zn", "4c", 0.25, 0.25, 0.25]], "relaxed_in": "r²SCAN", "starting_structure": "a calculated one from the Open Quantum Materials Database"}, "ground_state": {"method": "r²SCAN", "program": "dft", "energy_above_hull_meV_per_atom": 93, "magnetic_order": "ferrimagnetic"}, "notes_on_the_results": {"notes": ["The mean ε₁ first rises through zero at 0.40 eV, but with an ε₂ of 80 that is too damped to count as a plasmon. The lowest zero that is sharp, or has little loss, is the plasmon at 15.57 eV.", "Up to 8 eV, the mean ε₂ of the transitions between bands has a local peak of 81 at 0.6 eV. It is already over 1 at 0.3 eV, the lowest energy that is looked at, so no onset is given. A clear window, in which it stays under 1 just above the plasmon, is looked for only where the plasmon lies under 5 eV.", "Between 0.5 and 5 eV, a small sphere of it in water absorbs with its most prominent peak at 2.68 eV, where its cross-section for each volume is 22 μm² per μm³ and ε is −1.5 + 13i. By 5 eV that cross-section has risen further, to 56. The sphere's plasmon needs ε₁ near −3.5 and a small ε₂."]}, "run_times": {"this_property": ["r²SCAN single point with independent-particle optics (6 atoms, 10×10×10 k-mesh, 101 bands, k·p interpolation between the k-points, spin-polarised): 67 s on 4 vCPUs (AMD EPYC)."]}}